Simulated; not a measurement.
{"formula": "GdRu2", "space_group": "P6_3/mmc", "property": "Mössbauer parameters", "of": {"nucleus": "155Gd"}, "method": {"name": "r²SCAN", "program": "dft", "known_error": "In our tests its isomer shifts missed 17 measured ones by 0.02 mm/s on average, of a range of 0.7."}, "notes": ["The parameters are for atoms at rest. Velocities are for the γ ray of 86.5 keV. The coupling is eQVzz, for the ground level's tabulated quadrupole moment Q of +1270 mb (Stone, IAEA, INDC(NDS)-0833, 2021).", "The isomer shift is against a source in SmPd₃, from the density at the nucleus by a straight line that is fitted to the measured shifts of 17 sites. Thirteen of those sites are in closely related silicides, and none is in an oxide. In our tests on three metals, Vzz was 0.4 to 1.6 times the measured one.", "Spin–orbit coupling is left out, which can move the gradients at and beside Gd. In our tests it moved some heavy elements' by next to nothing, and Bi's in Bi₂Se₃ by over half.", "The gradients are those of the magnetic state, whose order, uneven filling of the orbitals or slight distortion can give a site a gradient or an asymmetry that the structure's symmetry forbids.", "The remaining notes are on the crystal's structure and ground state.", "r²SCAN can give a metal moments that are too large, or that the real one lacks, and can choose the wrong order."], "caution": "The crystal's structure or ground state is in some doubt; see the notes after the results.", "structure": {"cell": {"a": 5.271, "c": 8.928}, "sites": [["Gd", "4f", "1/3", "2/3", 0.0665], ["Ru", "2a", 0, 0, 0], ["Ru", "6h", 0.83, 0.66, 0.25]], "relaxed_in": "r²SCAN", "starting_structure": "a calculated one from the Open Quantum Materials Database"}, "values": {"sites": {"Gd": {"isomer_shift_mm_per_s": 0.15, "quadrupole_coupling_mm_per_s": -0.57, "Vzz_1e21_V_per_m2": -1.3, "asymmetry": 0, "Vzz_axis": "along c (towards a neighbouring Gd)"}}}, "ground_state": {"method": "r²SCAN", "program": "dft", "energy_above_hull_meV_per_atom": 0, "magnetic_order": "ferrimagnetic"}, "notes_on_the_results": {"notes": ["No hyperfine field is given, since in our tests at Eu and Gd its contact part was 3 to 8 times the whole measured field.", "The remaining notes are on the crystal's structure and ground state.", "Learned potentials relaxed some other structures of this formula and put them higher, and DFT didn't calculate them, so one may still be lower."]}, "run_times": {"this_property": ["r²SCAN single point with electric field gradients, 2 runs (12 atoms, spin-polarised): 42 s (600 k-points) and 56 s (1,008 k-points) on 16 vCPUs (AMD EPYC)."]}}